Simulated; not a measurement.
{"formula": "C2H5Cl5GaP5", "space_group": "P2_1/c", "property": "relaxed structure and formation energy", "method": {"name": "r²SCAN+rVV10", "program": "dft", "known_error": "On molecular and organic crystals with hydrogen in our tests, none with a Hubbard U, it put 14 formation energies 0.1 eV per atom below their measured enthalpies, and made volumes 5% too small, on average. Its competing phases and elements may have used any of our builds. Put on one zero, their energies agreed within 0.13 meV per atom in nine of ten, but about one magnetic run in fifty ended in another state."}, "notes": ["The hull is built from a list of measured and predicted phases of these elements, in the same method. Most of those were relaxed by a learned potential and then loosely by DFT, which in a few left the potential's cell as it was.", "The formation energy leaves out zero-point energy, which matters with so much hydrogen.", "The cohesive energy is relative to free atoms, and not to free molecules.", "The groups are judged by their atoms' distances, and leave out bonds to metals.", "A label such as C1 counts that element's sites, in the structure's order.", "Our list of phases has no other structure of this formula, so none was compared.", "In a crystal of molecules, the gap in r²SCAN+rVV10 was typically 35 to 45% narrower than by G₀W₀ in our tests."], "structure": {"cell": {"a": 12.552, "b": 8.907, "c": 14.224, "beta": 121.39}, "sites": [["Ga", "4e", 0.2117, 0.1796, 0.1665], ["C", "4e", 0.0677, 0.6373, 0.2738], ["C", "4e", 0.1539, 0.5974, 0.3951], ["P", "4e", 0.2494, 0.5407, 0.961], ["P", "4e", 0.2699, 0.5963, 0.1237], ["P", "4e", 0.2869, 0.721, 0.4635], ["P", "4e", 0.403, 0.7206, 0.6411], ["P", "4e", 0.4364, 0.538, 0.1193], ["H", "4e", 0.0116, 0.0607, 0.2617], ["H", "4e", 0.0312, 0.7514, 0.263], ["H", "4e", 0.1067, 0.6076, 0.4415], ["H", "4e", 0.1144, 0.6256, 0.2275], ["H", "4e", 0.1911, 0.0165, 0.9062], ["Cl", "4e", 0.0539, 0.1855, 0.5479], ["Cl", "4e", 0.1558, 0.55, 0.6727], ["Cl", "4e", 0.2974, 0.2169, 0.8285], ["Cl", "4e", 0.3463, 0.1692, 0.1109], ["Cl", "4e", 0.3912, 0.6742, 0.396]], "relaxed_in": "r²SCAN+rVV10", "before_relaxation": {"source": "a measured one from the Crystallography Open Database", "space_group": "P2_1/c", "cell": {"a": 12.676, "b": 8.988, "c": 14.349, "beta": 121.49}, "sites": [["Ga", "4e", 0.213, 0.1802, 0.1657], ["C", "4e", 0.0713, 0.6347, 0.274], ["C", "4e", 0.1567, 0.5979, 0.3952], ["P", "4e", 0.2488, 0.5438, 0.961], ["P", "4e", 0.2672, 0.6014, 0.1208], ["P", "4e", 0.2874, 0.7215, 0.4626], ["P", "4e", 0.401, 0.7202, 0.6385], ["P", "4e", 0.4328, 0.5403, 0.1186], ["H", "4e", 0.0011, 0.0692, 0.2577], ["H", "4e", 0.0443, 0.7386, 0.2662], ["H", "4e", 0.109, 0.6039, 0.4319], ["H", "4e", 0.1159, 0.62, 0.2358], ["H", "4e", 0.1869, 0.0055, 0.9023], ["Cl", "4e", 0.0576, 0.1857, 0.5492], ["Cl", "4e", 0.1561, 0.5458, 0.6706], ["Cl", "4e", 0.2981, 0.2202, 0.8267], ["Cl", "4e", 0.3467, 0.1706, 0.1121], ["Cl", "4e", 0.3902, 0.6776, 0.396]]}}, "values": {"formation_energy_eV_per_atom": -0.516, "energy_above_hull_meV_per_atom": 23, "cohesive_energy_eV_per_atom": 3.54, "band_gap_eV": 3.4, "gap_is_direct": false, "least_direct_gap_eV": 3.44, "density_g_per_cm3": 2.11, "volume_Å3_per_atom": 18.85, "magnetic_order": "none", "covalent_groups_of_non_metals_per_formula_unit": {"C2H5ClP5": 1}, "dimensions_of_bonding": 0, "is_polar": false, "nearest_neighbours_Å": {"C–H": 1.09, "C–P": 1.8, "P–Cl": 2.03, "P–P": 2.16, "Ga–Cl": 2.18}, "neighbours": {"Ga": "4 Cl (3 at 2.18 and 1 at 2.21 Å) [GaCl₄ tetrahedron]", "C1": "3 H at 1.09 Å and 1 C at 1.53 Å", "C2": "2 H at 1.09 and 1.10 Å (108° apart), 1 C at 1.53 Å and 1 P at 1.80 Å (C–C–P 112°)", "P1, P2, P4 and P5": "3 P at 2.16 to 2.25 Å", "P3": "1 C at 1.80 Å, 1 Cl at 2.03 Å and 2 P at 2.16 and 2.17 Å", "H1, H2, H3, H4 and H5": "1 C at 1.09 to 1.10 Å", "Cl1, Cl2, Cl3 and Cl4": "1 Ga at 2.18 to 2.21 Å", "Cl5": "1 P at 2.03 Å"}, "lowest_mixture_of_other_formulas": [{"formula": "C4H12PCl", "space_group": "P6_3mc", "share_of_atoms": 0.417, "formation_energy_eV_per_atom": -0.318, "structure_is_by_analogy": true}, {"formula": "P", "share_of_atoms": 0.225}, {"formula": "GaCl3", "space_group": "P2_1/c", "share_of_atoms": 0.222, "formation_energy_eV_per_atom": -1.366, "structure_is_by_analogy": true}, {"formula": "PCl3", "space_group": "P2_12_12_1", "share_of_atoms": 0.117, "formation_energy_eV_per_atom": -0.875, "structure_is_by_analogy": true}, {"formula": "C", "share_of_atoms": 0.018}], "energy_above_that_mixture_meV_per_atom": 23}, "measured": ["Measured at 153 K: a = 12.676 Å, b = 8.988 Å, c = 14.349 Å and β = 121.49° (Inorganic Chemistry, 2012; COD 4328608). The relaxed volume is 2.6% smaller. In the measured cell, the relaxed fractional coordinates put every atom but H within 0.06 Å of its measured place, and every H within 0.19 Å. A measured place of H is often rough, above all where it was found with X-rays, which hardly see H and put it too near the atom that it is bonded to."], "notes_on_the_results": {"notes": ["DFT reaches this structure both by itself and after a learned potential has taken the relaxation's first steps. No distortion of lower symmetry was looked for, except any that an order of spins or orbitals brings, so the crystal may be unstable against one.", "The strongest bonds, judged by their lengths, form separate C₂H₅P₅Cl and GaCl₄ groups, and the shortest contact between those is H–H at 2.77 Å. That joins two of one kind of part, and not parts of different kinds. Between atoms other than H it is Cl–Cl at 3.35 Å.", "The formation energy is relative to α-Ga, graphite, black P (measured enthalpies usually start from red P or else from white P, which lies higher), H₂ molecules and Cl₂ molecules.", "The GaCl₃ in the mixture lies 5 meV per atom below a measured form, which is in space group C2/m (COD 8103997).", "No moments survive from a start with parallel spins.", "The band gap is indirect, from Γ to a point near k = (0.5, 0.42, 0). The least direct gap lies at a point near k = (0.5, 0.47, 0). Here k is in the reciprocal axes of the conventional cell."]}, "run_times": {"relaxation_and_ground_state": ["The learned potential PET-MAD, first guess at the structure, which DFT may not use (72 atoms): 36 s on 4 vCPUs (Intel Xeon).", "r²SCAN+rVV10 single point, 2 runs (72 atoms, spin-polarised): 22 s (8 k-points) and 31 s (9 k-points) on 16 vCPUs (Intel Xeon).", "r²SCAN+rVV10 relaxation, 3 runs (72 atoms): from 36 s (36 k-points, 2 steps) to 57 s (9 k-points, 12 steps) on 16 vCPUs (Intel Xeon), summing to 2.4 min.", "r²SCAN+rVV10 single point with band energies, 4 runs (72 atoms, 8 k-points): from 12 s (bands at 9 k-points) to 65 s (bands at 37 k-points) on 16 vCPUs, summing to 2.8 min.", "Together these used 98 vCPU-minutes."]}}